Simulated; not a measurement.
{"formula": "Sr2Pt3AgIn4", "space_group": "P-4m2", "property": "plasma frequency and Fermi velocity", "method": {"name": "r²SCAN", "program": "The DFT code and BoltzTraP2 26.3.1", "known_error": "In our tests on 28 metals, its plasma frequencies missed the measured ones by 13% in the median and were mostly too high, most of all in the magnets Fe and FeSn, at 1.7 and 2.6 times the measured."}, "notes": ["BoltzTraP2 interpolated the bands from 576 irreducible k-points. The sums over the Fermi surface are at 300 K, without spin–orbit coupling. The plasma frequency is Drude's, unscreened. All electrons are taken to have one mean free path λ, which isn't calculated. Correlations that make electrons heavier are left out."], "values": {"plasma_frequency_eV": 4.54, "rms_fermi_velocity_1e5_m_per_s": 6.29, "resistivity_times_mean_free_path_1e-16_ohm_m2": 15.6, "lowest_plasma_frequency_eV": 3.59, "highest_plasma_frequency_eV": 4.95, "resistivity_times_mean_free_path_along_best_axis_1e-16_ohm_m2": 12.9, "resistivity_times_mean_free_path_along_worst_axis_1e-16_ohm_m2": 27.5}, "structure": {"cell": {"a": 4.718, "c": 10.708}, "sites": [["Sr", "2g", 0, 0.5, 0.244], ["Pt", "1a", 0, 0, 0], ["Pt", "2g", 0, 0.5, 0.628], ["Ag", "1b", 0.5, 0.5, 0], ["In", "1c", 0.5, 0.5, 0.5], ["In", "1d", 0, 0, 0.5], ["In", "2g", 0, 0.5, 0.8743]], "relaxed_in": "r²SCAN", "starting_structure": "a calculated one from the Alexandria database"}, "ground_state": {"method": "r²SCAN", "program": "dft", "energy_above_hull_meV_per_atom": 40, "magnetic_order": "none"}, "notes_on_the_results": {"notes": ["The plasma frequency is 4.95 eV in the ab plane and 3.59 along c, with a root mean square of 4.54. On their own k-mesh, these sums have 0.48 states per eV and atom at the Fermi level.", "The resistivity times λ is 12.9 × 10⁻¹⁶ Ω m² in the ab plane and 27.5 along c, with a harmonic mean of 15.6."]}, "run_times": {"this_property": ["r²SCAN single point with band energies (10 atoms, 196 k-points, bands at 40 k-points): 31 s on 4 vCPUs (AMD EPYC).", "r²SCAN single point with band energies, 6 runs (10 atoms, 196 k-points): from 16 s (bands at 98 k-points) to 43 s (bands at 320 k-points) on 16 vCPUs (AMD EPYC), summing to 3.1 min.", "BoltzTraP2, band interpolation and Boltzmann transport, 4 runs (10 atoms, 10 bands): from 7 s (228 irreducible k-points) to 10 s (576 irreducible k-points) on 4 vCPUs (AMD EPYC), summing to 34 s.", "Together these used 54 vCPU-minutes."]}}